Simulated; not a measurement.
{"formula": "La3Ir2Ga2", "space_group": "Pbcm", "property": "relaxed structure and formation energy", "method": {"name": "r²SCAN", "program": "dft", "known_error": "On alloys and other crystals with few anions or none in our tests, it missed measured formation enthalpies by 0.05 eV per atom and volumes by 1.5% on average. Its competing phases and elements may have used any of our builds. Put on one zero, their energies agreed within 0.13 meV per atom in nine of ten, but about one magnetic run in fifty ended in another state."}, "notes": ["A learned potential took the relaxation's first steps, and DFT finished it. No distortion of lower symmetry was looked for, except any that an order of spins or orbitals brings, so the crystal may be unstable against one.", "The values with spin–orbit coupling rest on a further run, with no atom moved. All the others leave it out.", "The hull is built from a list of measured and predicted phases of these elements, in the same method. Most of those were relaxed by a learned potential and then loosely by DFT, which in a few left the potential's cell as it was.", "In our tests the cohesive energies of 22 transition metals missed by 0.4 eV per atom on average, and a compound carries its elements' errors in proportion.", "The states at the Fermi level are averaged over about 0.1 eV.", "A label such as La1 counts that element's sites, in the structure's order.", "The formation energy is relative to double hcp La, fcc Ir and α-Ga.", "Our list of phases has no other structure of this formula, so none was compared."], "values": {"formation_energy_eV_per_atom": -0.826, "energy_above_hull_meV_per_atom": 0, "cohesive_energy_eV_per_atom": 5.36, "band_gap_eV": 0.0, "states_at_fermi_level_per_eV_per_atom": 0.51, "unenhanced_sommerfeld_coefficient_mJ_per_K2_per_mol_of_atoms": 1.19, "density_g_per_cm3": 9.47, "volume_Å3_per_atom": 23.56, "magnetic_order": "none", "formation_energy_with_spin_orbit_eV_per_atom": -0.818, "band_gap_with_spin_orbit_eV": 0.0, "states_at_fermi_level_with_spin_orbit_per_eV_per_atom": 0.54, "dimensions_of_bonding": 3, "is_polar": false, "nearest_neighbours_Å": {"Ir–Ga": 2.61, "La–Ir": 2.91, "La–Ga": 3.11}, "neighbours": {"La1": "5 Ga at 3.11 to 3.45 Å, 4 Ir (2 at 3.14 and 2 at 3.29 Å) and 6 La (2 at 3.67, 2 at 3.85 and 2 at 3.89 Å)", "La2": "4 Ir at 2.91 to 3.25 Å, 5 Ga at 3.19 to 3.58 Å and 5 La at 3.61 to 3.89 Å", "Ir": "3 Ga (1 at 2.61, 1 at 2.62 and 1 at 2.68 Å), 6 La at 2.91 to 3.29 Å and 1 Ir at 3.04 Å", "Ga1": "4 Ir (2 at 2.62 and 2 at 2.68 Å) and 8 La at 3.27 to 3.58 Å [distorted icosahedron]", "Ga2": "2 Ir at 2.61 Å (115° apart) and 7 La at 3.11 to 3.24 Å"}, "lowest_mixture_of_other_formulas": [{"formula": "La2Ir2Ga", "space_group": "C2/c", "share_of_atoms": 0.408, "formation_energy_eV_per_atom": -0.852, "structure_is_from": "Alexandria"}, {"formula": "La5Ir3Ga2", "space_group": "I2_13", "share_of_atoms": 0.408, "formation_energy_eV_per_atom": -0.796, "structure_is_by_analogy": true}, {"formula": "LaGa2", "space_group": "P6/mmm", "share_of_atoms": 0.184, "formation_energy_eV_per_atom": -0.819, "structure_is_from": "the Materials Project"}], "energy_above_that_mixture_meV_per_atom": -3}, "structure": {"cell": {"a": 5.822, "b": 8.202, "c": 13.813}, "sites": [["La", "4d", 0.1266, 0.2418, 0.25], ["La", "8e", 0.3483, 0.6012, 0.0966], ["Ir", "8e", 0.1434, 0.5298, 0.5904], ["Ga", "4c", 0.1202, 0.25, 0], ["Ga", "4d", 0.3609, 0.896, 0.25]], "relaxed_in": "r²SCAN", "before_relaxation": {"source": "a calculated one from the Alexandria database", "space_group": "Pbcm", "cell": {"a": 5.825, "b": 8.223, "c": 13.903}, "sites": [["La", "4d", 0.1269, 0.2428, 0.25], ["La", "8e", 0.3495, 0.6016, 0.0967], ["Ir", "8e", 0.1431, 0.5304, 0.5914], ["Ga", "4c", 0.124, 0.25, 0], ["Ga", "4d", 0.3638, 0.8957, 0.25]]}}, "notes_on_the_results": {"notes": ["No lower state came from starting with parallel spins."]}, "run_times": {"relaxation_and_ground_state": ["The learned potential PET-MAD, first guess at the structure, which DFT may not use (28 atoms): 16 s on 4 vCPUs (AMD EPYC).", "r²SCAN single point (28 atoms, 18 k-points, spin-polarised): 80 s on 4 vCPUs (Intel Xeon).", "r²SCAN single point, 4 runs (28 atoms): from 10 s (60 k-points, light settings) to 42 s (60 k-points, spin-polarised, light settings) on 16 vCPUs, summing to 1.9 min.", "r²SCAN relaxation (28 atoms, 60 k-points, 7 steps): 67 s on 16 vCPUs (Intel Xeon).", "r²SCAN single point with band energies (28 atoms, 105 k-points, bands at 100 k-points): 2.3 min on 16 vCPUs (Intel Xeon).", "r²SCAN single point with density of states (28 atoms, 32 k-points, 256-point k-mesh for the density of states): 45 s on 16 vCPUs (Intel Xeon).", "r²SCAN+SOC single point with density of states (28 atoms, 32 k-points, 256-point k-mesh for the density of states): 4.7 min on 16 vCPUs (Intel Xeon).", "Together these used 3.0 vCPU-hours."]}}